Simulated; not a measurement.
{"formula": "Ba2Sr6PdPt", "space_group": "Fm-3m", "property": "orbital make-up of the electronic states", "method": {"name": "r²SCAN, with Löwdin's projections of the states", "program": "our DFT code", "known_error": "In our tests on 61 crystals, our DFT code and VASP agreed within 0.05 eV on a centre and 1 point on a share nine times in ten, but another choice of orbitals often changes a share by 10 to 60% of itself, and typically moves a centre by 0.1 eV, or by 0.3 for an early metal's d and 0.7 for a metal's p."}, "notes": ["Our DFT code projects the states on free atoms' orbitals, made orthogonal by Löwdin's method, and our own script averages over energy, so counts and shares are approximate.", "A shell's centre is the mean energy of the middle 80% of its filled states, over all its element's atoms, and its marks are the means around their 10% and 90% points. Its count includes its share of the bonds, so a formally empty shell has one too.", "Energies are from the Fermi level, and states are counted down to −12 eV, or −17 for Ba 5p. A shell may have gaps between its marks, so its centre is a mean and needn't be a level. Weight in a distant band can pull a mark far out, and the centre too.", "Densities of states are of both spins, and are converged to about 5%, except beside narrow peaks and in dips. Those at the Fermi level are averaged over about 0.1 eV, so beside a steep edge they take in its tail.", "The rest of the states lies in shells that aren't named, such as most elements' outer s, or in no orbital, as between the atoms. Most metals' empty p shells aren't projected on, so their neighbours' counts and shares take in part of that weight.", "The empty d shells of Ba and Sr are projected on for the shares, and not for the counts.", "The d shells of Ba and Sr are wide enough to take in part of the neighbours' states, so their weight at the Fermi level can be too high.", "These states are calculated without spin–orbit coupling, which would split Ba 5p and Pt 5d."], "caution": "The crystal's structure or ground state is in some doubt; see the notes after the results.", "values": {"filled_shells": {"Ba 5p": {"electrons_per_atom": 6.0, "centre_eV": -14.9, "lower_mark_eV": -14.9, "upper_mark_eV": -14.9}, "Pd 4d": {"electrons_per_atom": 9.8, "centre_eV": -2.72, "lower_mark_eV": -2.9, "upper_mark_eV": -2.6}, "Pt 5d": {"electrons_per_atom": 9.6, "centre_eV": -2.86, "lower_mark_eV": -3.0, "upper_mark_eV": -2.6}}, "states_at_the_fermi_level_per_eV_per_atom": 0.57, "mean_states_per_eV_per_atom_in_ranges_from_the_fermi_level": {"−1.5 to 0 eV": 0.7, "−0.3 to 0 eV": 0.8, "0 to 0.3 eV": 0.61, "0 to 1.5 eV": 1.22}, "shares_at_the_fermi_level_percent": {"Sr 4d": 46, "Ba 5d": 30, "Pt 5d": 1, "Pd 4d": 1, "the rest": 22}, "states_at_the_fermi_level_per_eV_per_atom_of_its_element": {"Ba 5d": 0.85, "Sr 4d": 0.43, "Pd 4d": 0.049, "Pt 5d": 0.052}}, "structure": {"cell": {"a": 12.258}, "sites": [["Ba", "8c", 0.25, 0.25, 0.25], ["Sr", "24e", 0.2524, 0, 0], ["Pd", "4a", 0, 0, 0], ["Pt", "4b", 0.5, 0.5, 0.5]], "relaxed_in": "r²SCAN", "starting_structure": "a calculated one from the Alexandria database"}, "ground_state": {"method": "r²SCAN", "program": "our DFT code", "energy_above_hull_meV_per_atom": 31, "magnetic_order": "ferromagnetic"}, "notes_on_the_results": {"notes": ["Within 1.5 eV of the Fermi level the density of states, per eV and atom and averaged over about 0.1 eV, is highest (1.75) at +1.15 eV. Within 1.5 eV of the Fermi level it is lowest (0.44) at −1.00 eV.", "The remaining notes are on the crystal's structure and ground state.", "DFT often gives a metal weak moments that the real one lacks, so this one's may not be real."]}, "run_times": {"this_property": ["Our DFT code, r²SCAN single point with density of states, 4 runs (10 atoms, 10×10×10 k-mesh for the density of states, spin-polarised): from 34 s (5×5×5 k-mesh) to 91 s (8×8×8 k-mesh) on 16 vCPUs, summing to 4.0 min.", "Of these, the runs added for the analysis of the shells (methods run: r²SCAN) used 33 vCPU-minutes.", "Of these, the runs added for the analysis of the Fermi level (methods run: r²SCAN) used 30 vCPU-minutes.", "A calculation may also rest on runs that weren't added for it."]}}